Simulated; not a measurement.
{"formula": "La4Zr3O12", "space_group": "P1", "property": "point defect", "of": {"defect": "Nb on Zr's site", "site": ["Zr", "1a", 0.7177, 0.4068, 0.8758]}, "method": {"name": "r²SCAN supercell at one k-point, searched from several starting structures in PBEsol, relaxed in VASP, given its energies by single points in our DFT code, corrected for its size, and set against HSE06's band edges", "program": "VASP 6.6.1 for the supercells' structures, with our DFT code for their energies, our DFT code for the band edges and the permittivity, our DFT code for the search for higher spins, and pydefect 0.10.1 for the correction", "known_error": "Twenty donors' levels were 0.15 eV from measured ones on average, but the seven deeper than 0.1 eV were 0.4 off and the worst 1.4; formation energies were 0.5 eV off for Schottky and Frenkel pairs, nearly all in halides, and a like calculation of neutral oxygen vacancies was 0.8 eV off. All those tests but the oxygen vacancies' had VASP's energies for the supercells, and not our DFT code's. For those energies the cells weren't relaxed again in our DFT code, which would usually change the energies only slightly. A capture's relaxation and emission peak are more sensitive to that."}, "notes": ["The remaining notes are on the crystal's structure and ground state.", "The gap in r²SCAN is typically 20 to 30% too narrow, by our tests."], "caution": "Some of these results are doubtful; see the notes after them.", "structure": {"cell": {"a": 6.622, "b": 6.635, "c": 6.638, "alpha": 98.03, "beta": 98.81, "gamma": 100.44}, "sites": [["La", "1a", 0, 0, 0], ["La", "1a", 0.0981, 0.2662, 0.5671], ["La", "1a", 0.4024, 0.788, 0.7201], ["La", "1a", 0.5629, 0.0938, 0.2636], ["Zr", "1a", 0.3245, 0.5352, 0.1561], ["Zr", "1a", 0.7177, 0.4068, 0.8758], ["Zr", "1a", 0.8445, 0.7008, 0.4631], ["O", "1a", 0.023, 0.3791, 0.9584], ["O", "1a", 0.1016, 0.9446, 0.6737], ["O", "1a", 0.1052, 0.5824, 0.4159], ["O", "1a", 0.275, 0.2513, 0.2676], ["O", "1a", 0.2855, 0.81, 0.0546], ["O", "1a", 0.3974, 0.4544, 0.8392], ["O", "1a", 0.5244, 0.7588, 0.4076], ["O", "1a", 0.6384, 0.0971, 0.9184], ["O", "1a", 0.663, 0.4872, 0.1846], ["O", "1a", 0.7522, 0.3183, 0.5696], ["O", "1a", 0.7701, 0.6994, 0.7692], ["O", "1a", 0.8801, 0.9529, 0.3097]], "relaxed_in": "r²SCAN", "starting_structure": "a guess, made by putting other elements into another crystal's structure, and relaxing or resizing it with learned potentials"}, "values": {"host_band_gap_eV": 5.47, "stable_charges": [1, 0, -1, -2, -3], "transition_levels": [{"charges": "+1/0", "above_valence_band_eV": 4.17, "below_conduction_band_eV": 1.3}, {"charges": "0/-1", "above_valence_band_eV": 4.66, "below_conduction_band_eV": 0.81}, {"charges": "-1/-2", "above_valence_band_eV": 4.76, "below_conduction_band_eV": 0.71}, {"charges": "-2/-3", "above_valence_band_eV": 4.84, "below_conduction_band_eV": 0.63}], "formation_energy_with_fermi_level_at_valence_band_top_eV": {"+1": -3.48, "0": 0.69, "-1": 5.35, "-2": 10.12, "-3": 14.96}, "formation_energy_with_fermi_level_in_mid_gap_eV": -0.74, "growth_for_these_energies": {"favours_the_defect": "most", "chemical_potentials_from_elements_at_0_K_eV": {"Nb": 0.0, "Zr": -2.31}, "in_equilibrium_with": ["the phases into which the crystal would decompose, in its place", "elemental Nb", "solid La₂O₃ from the Materials Project", "solid La₂Zr₂O₇ from the Materials Project", "solid La₃NbO₇ from the Materials Project"]}, "unpaired_electrons": {"+1": 0, "0": 1, "-1": null, "-2": null, "-3": null}, "capture_of_a_carrier": {"charge_before": 0, "captures": "hole", "zero_phonon_line_eV": 4.17, "relaxation_energy_eV": 1.1, "mean_phonon_energy_meV": 63, "huang_rhys_factor": 17.4, "classical_barrier_to_nonradiative_capture_eV": 2.15, "emission_peak_if_radiative_eV": 3.07, "emission_width_at_300_K_eV": 0.68}}, "ground_state": {"method": "r²SCAN", "program": "our DFT code", "energy_above_hull_meV_per_atom": 65, "magnetic_order": "none"}, "notes_on_the_results": {"notes": ["Charges from +1 to −3 were calculated, in a supercell of 57 atoms whose images lie 9.5 Å apart. There, at one mean-value k-point, away from Γ, VASP relaxed 23 defect structures with PBEsol, and then, with r²SCAN, the best at each charge that the defect held. A relaxation stops, often at its first step in the second functional, once it is predicted to gain under 4 meV more in the first or 8 meV in the second, and that gain is counted. One that runs out of steps may have up to 50 meV left. The size correction (after Kumagai and Oba) uses a static permittivity of 22 to 30 by axis. Of three sites it is on the one that is lowest at a charge of +1, by 0.14 and 0.33 eV in PBEsol. Its other charges were started only there, and on another site its levels may differ.", "Aligned by the mean electrostatic potential, HSE06's valence-band top lies 0.70 eV below r²SCAN's, and its conduction-band bottom 0.38 eV above r²SCAN's, whose gap is 4.39 eV with the supercell's settings. Unless it is said below, a deep level stays put while those edges move, so its depth changes by that edge's shift.", "The formation energies and levels are from single points in our DFT code with r²SCAN, at the same k-point, on the structures that VASP relaxed: the perfect cell's and the defect's at charges of +1, 0, −1, −2 and −3. The elements' energies are our DFT code's too, as the chemical potentials are. The structures, the spins, the orbitals that decide which states count and the relaxation that follows a capture are VASP's. So are r²SCAN's own gap and band edges above, and the energy by which the perfect crystal traps a carrier, which therefore compares only roughly with the energies here.", "At a charge of +1, it has 6 O at 1.94 to 2.14 Å, where Zr had 6 O at 2.06 to 2.18 Å. At a charge of 0, with one unpaired electron and 88% of the atoms' spin on one Nb, it has 6 O at 2.05 to 2.16 Å, where Zr had 6 O at 2.06 to 2.18 Å. At a charge of −1, with two unpaired electrons and 84% of the atoms' spin on one Nb, it has 6 O at 2.11 to 2.27 Å, where Zr had 6 O at 2.06 to 2.18 Å. At a charge of −2, with one unpaired electron and 79% of the atoms' spin on one Nb, it has 6 O at 2.12 to 2.42 Å, where Zr had 6 O at 2.06 to 2.18 Å, and lies 0.3 Å off the site. At a charge of −3, with two unpaired electrons and 82% of the atoms' spin on one Nb, it has 6 O at 2.09 to 2.23 Å, where Zr had 6 O at 2.06 to 2.18 Å.", "These energies put the crystal 65 meV per atom above its competing phases of other formulas, so it is taken as level with them, which narrows the chemical potentials' range or fixes them.", "Where a closed shell's last filled and first empty orbitals lay close in energy and were at least partly localised, our DFT code relaxed it in r²SCAN both without spin and as a triplet. For the charge of −3, where they lay 0.42 eV apart, the triplet was then relaxed in VASP too, and there it lies 0.09 eV lower than the closed shell, and so takes its place. So the spin at −3 is unsure in r²SCAN. The same test on that triplet gave a quintet, which lies 0.06 eV higher than the triplet. So the spin at −3 is unsure in r²SCAN. No state with opposed spins and no net moment was sought.", "At a charge of 0 the defect can capture a hole from the valence-band top, which frees 4.17 eV. The atoms then move, by 2.6 amu^½ Å in mass-weighted distance, and give 1.10 eV to phonons, so the emission peaks at 3.07 eV. Of that relaxation, 0.38 eV is the correction for the cell's size, mostly for the ions' polarisation beyond it. The motion and its forces are only those within the cell. By the forces that set off that motion, the phonons' mean energy is 63 meV, and so the Huang–Rhys factor is 17. That makes the band 0.62 eV wide at half its height in the cold, and 0.68 eV at 300 K. The two states' parabolas cross 2.1 eV up, which is the classical barrier to capture without light. Any error in HSE06's gap passes into these energies. Stiff modes rule the phonons' mean energy, so the Huang–Rhys factor is a lower bound. This isn't the light of a transition within Nb's own d or f shells, which wasn't calculated. The hole is taken from its band's edge, though by this method it first traps itself in this crystal, by 1.03 eV, which would lower the zero-phonon line by as much. In our tests in GaN, this method's emission peaks were 0.15 to 0.9 eV too low.", "Where Nb has a partly filled d or f shell, its levels are less sure, since r²SCAN misplaces such a shell. The spin isn't settled, since with no unpaired electrons the charge of −1 lies only about 0.10 eV higher than with two; and with three unpaired electrons the charge of −2 lies only about 0.10 eV higher than with one. Much of the conduction-band bottom lies on La, whose 4f levels r²SCAN misplaces, so the defect's levels are less sure than usual.", "O₂ is taken as no richer than at 1000 K and 1 bar, and all else is at 0 K. With the Fermi level less than 3.48 eV above the valence-band top, or less than 0.49 eV below the conduction-band bottom, its energy is below zero, so it would form until it had pushed the Fermi level back. No growth is in equilibrium with so unstable a crystal. Its own atoms' chemical potentials are on average 0.06 eV higher than those that are used, and one element's may be many times that, which would shift the formation energies, but not the levels.", "By this method, the last electron at a charge of −2 and −3 is bound hardly more deeply, if at all, than one that traps itself in the perfect crystal, which gains 0.66 eV with its self-interaction avoided. So it may belong or pass to the host, and those charges may not be stable. The charges −1 and −2 are stable by 0.05 eV at most, which is within this method's error, so they may not all be stable. Each charge's spin was chosen at a k-point that splits degenerate levels, and in PBEsol unless another came close there or a triplet was run as above, so a higher one may be the true one. Only the nearest neighbours are listed, so longer bonds may be left out. HSE06 often makes so wide a gap too narrow, by a few tenths of an eV or, in the widest, by over 2 eV, so levels may lie further from one edge or both than is given, and one just inside the true gap may be missed. The edges' error also passes into the formation energies of charged states, and of those with a shallow or localised carrier.", "The remaining notes are on the crystal's structure and ground state.", "Another structure of this formula, one built by analogy with a form of Y₄Zr₃O₁₂, in space group P-1, lies 24 meV per atom below the crystal."]}, "run_times": {"this_property": ["Our DFT code, r²SCAN single point (19 atoms, 36 k-points): 22 s on 4 vCPUs (AMD EPYC).", "Our DFT code, HSE06 single point with band energies (19 atoms, 3×3×3 k-mesh, bands at 6 k-points): 2.9 min on 16 vCPUs (AMD EPYC).", "Our DFT code, r²SCAN single point with band energies (19 atoms, 75 k-points, bands at 4 k-points): 12 s on 16 vCPUs (AMD EPYC).", "Our DFT code, r²SCAN DFPT Γ-point phonons, permittivity and Born charges with their ground state (19 atoms, 36 k-points, further k-points of its own for the field's response): 81 s on 16 vCPUs (AMD EPYC).", "pydefect, finite-size charge corrections, 31 runs: 2 to 4 s each on 4 vCPUs, summing to 85 s.", "Our DFT code, r²SCAN relaxation of a supercell's atoms, to compare its spins, 4 runs (57 atoms, 1 k-point): from 3.4 min (3 steps) to 13 min (spin-polarised, 7 steps) on 4 vCPUs, summing to 30 min.", "Our DFT code, r²SCAN single point, 6 runs (57 atoms, 1 k-point): from 23 s to 96 s (spin-polarised, charged cell) on 4 vCPUs (Intel Xeon), summing to 5.3 min.", "Its runs, timed or not, include those on the perfect crystal, and any on an element, but not those behind its hull of competing phases."]}}